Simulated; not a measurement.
{"series": "Zn(N(CH3)2)(C2H5)*, on the clean faces of conductors", "what_changes": "the face", "about": "These values are gathered from the members' own records, and the series may have further members that aren't given here. A pair of members is compared in the methods that have both. The methods disagree on it if two put it in opposite orders, each by more than any stated margin, and it's otherwise too close to tell if one is within that margin. Signs are counted likewise. A percentage is null where the mean size is within the margin. Agreement between methods doesn't show that they're right.", "quantities": [{"quantity": "the energy of Zn(N(CH3)2)(C2H5)(g) → Zn(N(CH3)2)(C2H5)*, in eV", "methods_and_checks": ["Plane-wave PAW DFT. rev-vdW-DF2 made the structures and vibrations, from starts that learned potentials proposed, and r²SCAN+rVV10, optB88-vdW and RPBE are single points on those structures. optB88-vdW is close kin to rev-vdW-DF2, so their agreement shows little, and RPBE has no dispersion, so it binds large fragments too weakly. A star marks what is adsorbed. Each fragment is alone in its cell on a clean face, where a film that grows is crowded and rough. Energies are electronic, with no zero-point energy unless they say so. Against 9 binding energies of H, O and small molecules on Ru, Rh and Ir, derived from measurements, the mean absolute error was 0.33 eV (29% of the mean size) in rev-vdW-DF2, 0.49 (43%) in r²SCAN+rVV10, 0.33 (29%) in optB88-vdW and 0.29 (25%) in RPBE. In rev-vdW-DF2, all of them were too strong. RPBE's error is mostly that of NH₃ and two alkanes, which it binds too weakly or not at all. In rev-vdW-DF2, 7 differences between them of over 0.2 eV (0.61 on average) were 25% off, and 100% had the right sign. So rev-vdW-DF2 missed our pass mark (0.2 eV and 25%, with differences under 50% off and 85% right in sign). Trends between faces are barely tested. No measured case had a halogen, a precursor or a large ligand, or was on Mo or a compound. In all 26 whole reactions that were checked against tabulated enthalpies (of metal halides, carbonyls and RuO₄), all four methods put the way from the gaseous precursor to the film too far uphill, by a mean 1.6 to 1.9 eV a molecule (47% to 57% of the mean size). Their spread doesn't show this error, and how it's shared among the steps is unknown."], "members": [{"member": "Mo(110)", "rev-vdW-DF2": -2.68, "r²SCAN+rVV10": -2.98, "optB88-vdW": -2.76, "RPBE": -1.37}, {"member": "W(110)", "note": "In DFT 4 of its 5 starts didn't stay whole, and the lowest of those became Zn(C2H5)* + N(CH3)2*, so this minimum may be a high and short-lived one, whose energy is no guide to how strongly the face binds it.", "rev-vdW-DF2": -2.78, "r²SCAN+rVV10": -3.2, "optB88-vdW": -2.83, "RPBE": -1.41}], "agreement": {"margin": 0.05, "all methods but RPBE": {"on_each_member's_sign": {"agree": 2, "disagree": 0}, "on_each_pair's_order": {"agree": 1, "disagree": 0}}, "all methods": {"on_each_member's_sign": {"agree": 2, "disagree": 0}, "on_each_pair's_order": {"agree": 0, "disagree": 0, "too_close_to_tell": 1}}, "r²SCAN+rVV10 against rev-vdW-DF2": {"on_each_member's_sign": {"agree": 2, "disagree": 0}, "on_each_pair's_order": {"agree": 1, "disagree": 0}, "mean_difference": -0.36, "mean_absolute_difference_as_percent_of_the_mean_size": 13.2, "mean_absolute_difference_in_changes_between_members_as_percent_of_their_mean_size": 120.0}, "optB88-vdW against rev-vdW-DF2": {"on_each_member's_sign": {"agree": 2, "disagree": 0}, "on_each_pair's_order": {"agree": 1, "disagree": 0}, "mean_difference": -0.065, "mean_absolute_difference_as_percent_of_the_mean_size": 2.4, "mean_absolute_difference_in_changes_between_members_as_percent_of_their_mean_size": 30.0}, "RPBE against rev-vdW-DF2": {"on_each_member's_sign": {"agree": 2, "disagree": 0}, "on_each_pair's_order": {"agree": 0, "disagree": 0, "too_close_to_tell": 1}, "mean_difference": 1.34, "mean_absolute_difference_as_percent_of_the_mean_size": 49.1, "mean_absolute_difference_in_changes_between_members_as_percent_of_their_mean_size": 60.0}}}]}